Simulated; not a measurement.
{"material": "amorphous Si₆₇H₂₃N₁₀ at 2.330 g/cm³", "nominal_atomic_percent": {"H": 23.0, "N": 10.0, "Si": 67.0}, "how_its_cells_were_made": "Learned potentials (NEPs) cooled 6 melts of about 120 atoms (starting temperature 2700 to 3100 K) at 5.8 to 25 K/ps, at the stated density. Of several coolings of each, the amorphous one of lowest energy was annealed by the learned potential PET-MAD. The amorphous ones were 6 from NEP89. VASP, in r²SCAN+rVV10 without spin, then relaxed each glass's atoms at 0 K. Springs hindered gas molecules from forming while it was hot. The density is an input. So fast a quench leaves far more dangling bonds than a real film has, and the composition may really crystallise or unmix.", "cell": "Number 6 of 6. One cell's values scatter about the glass's.", "atoms_in_the_cell": {"H": 28, "N": 12, "Si": 81}, "structure": {"method": "A learned potential's quench, last relaxed in r²SCAN+rVV10 by our DFT code.", "cubic_cell_side_angstrom": 12.076, "positions_angstrom": {"H": [[3.76, 5.69, 5.59], [11.32, 7.94, 2.2], [10.56, 2.33, 11.76], [2.05, 6.96, 10.81], [0.15, 11.13, 6.9], [5.24, 7.39, 1.68], [2.03, 11.64, 7.78], [11.39, 5.33, 4.19], [9.23, 4.98, 4.25], [4.9, 0.73, 6.47], [4.19, 2.5, 10.65], [6.48, 3.24, 1.73], [2.8, 9.91, 2.21], [5.65, 5.44, 2.62], [10.16, 8.21, 0.24], [0.31, 9.04, 0.52], [0.25, 1.21, 7.18], [7.72, 4.7, 2.76], [3.08, 8.04, 0.84], [0.57, 6.79, 0.53], [8.5, 3.18, 0.6], [4.01, 11.73, 4.34], [0.27, 3.31, 0.37], [1.69, 9.76, 11.31], [11.69, 5.55, 1.63], [6.32, 3.67, 4.1], [0.68, 1.25, 8.62], [4.1, 1.92, 0.43]], "N": [[1.33, 3.97, 3.2], [1.55, 11.89, 3.43], [2.46, 1.11, 5.76], [4.35, 3.27, 6.38], [1.63, 2.84, 10.35], [3.02, 6.14, 2.62], [1.33, 11.66, 0.98], [2.69, 4.18, 0.61], [4.06, 3.37, 2.72], [2.25, 10.25, 5.57], [3.37, 1.55, 8.41], [2.04, 0.06, 10.33]], "Si": [[11.68, 7.74, 7.0], [0.79, 5.12, 4.42], [1.18, 4.13, 6.48], [8.67, 1.77, 9.64], [9.84, 0.14, 6.95], [7.74, 0.67, 7.79], [3.87, 1.82, 1.9], [6.53, 5.77, 5.69], [11.3, 1.42, 4.41], [6.0, 3.73, 6.72], [9.4, 5.17, 10.67], [1.34, 3.95, 11.64], [1.39, 10.35, 7.05], [10.47, 11.23, 4.95], [1.44, 10.52, 2.35], [3.8, 1.68, 6.72], [0.11, 2.76, 2.72], [7.45, 2.06, 5.94], [7.84, 9.35, 6.31], [4.56, 10.19, 8.56], [3.06, 8.69, 5.21], [3.89, 6.86, 1.27], [7.62, 5.97, 11.94], [2.61, 11.78, 4.77], [9.85, 3.56, 0.14], [1.99, 7.03, 3.78], [3.4, 4.72, 6.68], [6.96, 1.96, 11.26], [2.23, 11.1, 11.69], [7.54, 0.9, 1.09], [2.74, 4.43, 2.33], [11.1, 9.32, 11.93], [7.46, 6.86, 8.94], [0.8, 1.32, 10.07], [8.84, 5.71, 5.49], [6.04, 10.63, 5.7], [10.68, 4.52, 2.0], [4.46, 10.48, 12.06], [3.83, 5.13, 8.98], [11.79, 5.46, 7.66], [3.06, 12.01, 8.95], [0.87, 1.84, 6.01], [5.01, 9.2, 4.13], [6.08, 7.16, 3.9], [7.93, 10.25, 11.84], [9.69, 0.72, 1.96], [9.81, 2.31, 5.97], [11.19, 6.28, 9.78], [6.28, 4.67, 8.96], [6.2, 11.78, 11.13], [11.3, 8.98, 5.03], [9.85, 4.37, 7.05], [11.45, 9.14, 9.63], [5.39, 10.28, 2.13], [9.21, 7.98, 5.02], [8.59, 5.66, 2.02], [10.61, 0.67, 10.48], [1.29, 8.57, 8.5], [6.61, 11.1, 8.91], [4.19, 8.29, 7.24], [3.21, 7.38, 9.15], [10.52, 11.12, 8.83], [8.56, 9.86, 8.51], [0.84, 6.21, 11.27], [6.42, 7.65, 7.03], [3.98, 5.08, 11.79], [7.69, 9.77, 2.04], [8.13, 7.71, 2.99], [6.87, 0.35, 4.48], [8.58, 3.95, 8.92], [6.11, 4.19, 11.29], [4.68, 8.75, 10.5], [0.32, 8.54, 3.03], [8.69, 11.36, 3.47], [5.68, 3.93, 2.78], [3.23, 2.88, 9.58], [5.7, 0.49, 2.5], [9.76, 7.76, 8.51], [1.63, 0.95, 2.08], [10.01, 11.35, 0.15], [6.98, 8.09, 10.89]]}}, "density": {"method": "It's an input.", "g_per_cm3": 2.33}, "pressure": {"method": "The static pressure at that density, in r²SCAN+rVV10 by our DFT code.", "known_error": "It was within 1.5 GPa of VASP's in 19 films. It depends on the quench, and isn't a prediction of a deposited film's stress.", "gpa": 3.1}, "thermal_conductivity": {"method": "Calculated by the harmonic theory of Allen and Feldman, in r²SCAN+rVV10 without spin, by our plane-wave PAW DFT code. That relaxed the cell's atoms again at its volume, to 0.003 eV/Å, and found its force constants by perturbation theory, at 500 eV and the k-point (¼, ¼, ¼). They were interpolated to 4×4×4 wavevectors. The long-ranged forces of the Born charges are left out in this cell, where the filled and empty levels at that k-point, which may be a defect's, lie within 0.5 eV, and the levels there are smeared by 0.05 eV. A mode's diffusivity sums its couplings to the others by the heat flux, and we gave that sum's delta function a Gaussian's standard deviation of 1.2 meV, which is four spacings of the lower half of the modes. The modes have Bose–Einstein statistics, and the structure is frozen at every temperature. Anharmonicity, the long free paths of sound waves, any electrons' heat and a film's interfaces are left out.", "known_error": "It failed its check, and can read far too low. For 17 films of silicon nitride, silicon and carbon at room temperature, it gave a median 0.7 of the measured value, and 0.4 to 1.0 for eight in ten. It told them apart no better than one constant does. Hydrogenated silicon came out at a third of the measured value, and a bulk diamond-like carbon at under a tenth. Three carbon films read 0.8 to 1.5 at room temperature, and 0.4 to 0.9 at 100 K.", "cautions": ["Some of these results are doubtful; see the notes after them."], "at_300_k_w_per_m_k": 0.609, "along_x_y_and_z_at_300_k_w_per_m_k": [0.573, 0.649, 0.606], "by_temperature_w_per_m_k": {"100 K": 0.364, "150 K": 0.473, "200 K": 0.54, "250 K": 0.582, "300 K": 0.609, "400 K": 0.641, "500 K": 0.658, "600 K": 0.668}, "notes_on_the_results": {"cautions": ["In this cell, halving or doubling the Gaussian changes the value at 100 K by 11%."]}}, "run_times": ["r²SCAN+rVV10 relaxation, perturbation theory and Allen–Feldman sums in our DFT code (121 atoms): 1,675 s on 16 vCPUs (AMD EPYC)."]}